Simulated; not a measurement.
{"formula": "Ba2CaCuGa2F14", "space_group": "C2/c", "property": "lattice thermal conductivity", "of": {"temperature_K": 300}, "method": {"name": "the phonons' Boltzmann equation with three-phonon, four-phonon and isotope scattering but none by spins, and wave-like tunnelling between branches, on forces from r²SCAN", "program": "The DFT code, phono3py 4.13 and FourPhonon 1.3, with our own scripts for the force constants", "known_error": "In our test of r²SCAN near 300 K on 7 crystals with such strongly damped phonons, it was typically a factor of 1.4 from the measured value, and mostly too low. None of those was a metal or a magnet, or held hydrogen."}, "notes": ["The crystal is taken as perfectly ordered, and any mixing of its elements on one kind of site, as in a solid solution, would usually lower the conductivity, and greatly if their masses differ widely.", "The conductivity is a mean over directions, for the perfect lattice as it is at 0 K, whether or not that survives to this temperature.", "The force constants were fitted to the forces in 70 randomly displaced supercells, with Born charges found by perturbation theory with PBEsol+U, on the crystal as relaxed in that, with a U of 7 eV on Cu.", "The forces are those of the ferromagnetic state that was calculated, at 0 K. Heat that the spins carry is left out, and so is their scattering of phonons. That scattering would lower the lattice's part, above all where the spins are disordered. In our test at 300 K, MnF₂, MnO and MnTe, and NiO and Fe₂O₃ with a U, came out at 0.7 to 1.4 times their measured conductivities, but Cr₂O₃ at 3.4 times.", "The strongest bonds set the cubic forces' share, which says little of a loosely held atom.", "The carriers' medians are weighted by the heat that each mode carries, and that of the free path needn't be the product of the other two. These medians follow whichever modes still carry the heat, so more scattering can raise them.", "Branches are counted from the lowest at each wavevector.", "The phonons' mesh has 126 wavevectors, and a listed mode's share of the heat is that of all its equivalent wavevectors together. The modes nearest Γ also stand for the longer waves that the mesh misses, so their shares, and those of the lowest frequencies, depend on the mesh.", "Tunnelling between branches is in the conductivity, and is left out of the shares of the heat and of the medians.", "The heat capacity and the diffusivity too are the vibrations' alone.", "Wavevectors q are in the reciprocal axes of the conventional cell.", "The remaining notes are on the crystal's structure and ground state.", "r²SCAN can choose the wrong magnetic order, or give one to a crystal that really has none."], "caution": "Some of these results are doubtful; see the notes after them.", "values": {"conductivity_W_per_m_K": 1.2, "conductivity_by_axis_W_per_m_K": {"a": 1.1, "b": 1.4, "c": 1.2}, "isotopically_pure_conductivity_W_per_m_K": 1.2, "conductivity_in_100_nm_grains_W_per_m_K": 1.1, "conductivity_by_axis_within_one_100_nm_grain_W_per_m_K": {"a": 0.94, "b": 1.3, "c": 1.1}, "frequency_below_which_heat_is_carried_in_100_nm_grains_cm-1": {"50%": 44, "90%": 199}, "percent_of_heat_by_the_lowest_three_branches_in_100_nm_grains": 59, "lattice_thermal_diffusivity_mm2_per_s": 0.47, "isochoric_heat_capacity_MJ_per_m3_K": 2.64, "heat_carriers": {"median_free_path_nm": 14, "median_speed_km_per_s": 2.1, "median_lifetime_ps": 6.1, "percent_of_heat_capacity_that_carries_half_the_heat": 0.49}, "frequency_below_which_heat_is_carried_cm-1": {"50%": 41, "90%": 156}, "percent_of_heat_by_frequency_cm-1": {"0 to 50": 64, "50 to 100": 21, "100 to 150": 5, "150 to 200": 2, "200 to 250": 1, "250 to 300": 1, "300 to 350": 2, "over 350": 4}, "percent_of_heat_by_branch": {"1": 28, "2": 26, "3": 11, "4": 5, "5": 6, "6": 1, "7 to 120": 23}, "modes_that_carry_the_most_heat": [{"branch": 1, "at": "q = (1/3, 0, 0)", "equivalent_wavevectors": 2, "frequency_cm-1": 18, "speed_km_per_s": 2.3, "lifetime_ps": 29, "percent_of_heat": 4.3}, {"branch": 3, "at": "q = (0, 1/7, 0)", "equivalent_wavevectors": 2, "frequency_cm-1": 41, "speed_km_per_s": 4.3, "lifetime_ps": 6.6, "percent_of_heat": 4.0}, {"branch": 1, "at": "q = (0, 0, 1/3)", "equivalent_wavevectors": 2, "frequency_cm-1": 17, "speed_km_per_s": 2.3, "lifetime_ps": 28, "percent_of_heat": 4.0}, {"branch": 2, "at": "q = (0, 1/7, 1/3)", "equivalent_wavevectors": 4, "frequency_cm-1": 32, "speed_km_per_s": 2.5, "lifetime_ps": 11, "percent_of_heat": 3.5}, {"branch": 1, "at": "q = (0, 1/7, 0)", "equivalent_wavevectors": 2, "frequency_cm-1": 22, "speed_km_per_s": 2.4, "lifetime_ps": 18, "percent_of_heat": 3.3}, {"branch": 2, "at": "q = (0, 0, 1/3)", "equivalent_wavevectors": 2, "frequency_cm-1": 19, "speed_km_per_s": 2.4, "lifetime_ps": 20, "percent_of_heat": 3.2}, {"branch": 2, "at": "q = (1/3, 1/7, 0)", "equivalent_wavevectors": 4, "frequency_cm-1": 28, "speed_km_per_s": 2.3, "lifetime_ps": 12, "percent_of_heat": 3.0}, {"branch": 3, "at": "q = (1/3, 0, 0)", "equivalent_wavevectors": 2, "frequency_cm-1": 35, "speed_km_per_s": 3.7, "lifetime_ps": 7.0, "percent_of_heat": 2.7}], "heat_capacity_weighted_anharmonic_linewidth_percent_of_frequency": 4.2, "cubic_forces_at_classical_thermal_displacements_percent_of_harmonic": 20, "four_phonon_percent_of_heat_carrying_phonons_scattering": 12, "tunnelling_percent_of_conductivity": 37}, "structure": {"cell": {"a": 13.759, "b": 5.327, "c": 14.685, "beta": 91.78}, "sites": [["Ba", "8f", 0.1908, 0.4356, 0.1206], ["Ca", "4e", 0, 0.9189, 0.25], ["Cu", "4a", 0, 0, 0], ["Ga", "8f", 0.1203, 0.4767, 0.3758], ["F", "8f", 0.0073, 0.4335, 0.6548], ["F", "8f", 0.0552, 0.059, 0.1158], ["F", "8f", 0.0846, 0.2933, 0.481], ["F", "8f", 0.1221, 0.2043, 0.2945], ["F", "8f", 0.1336, 0.2338, 0.9529], ["F", "8f", 0.1583, 0.3042, 0.7778], ["F", "8f", 0.2492, 0.0822, 0.5933]], "relaxed_in": "r²SCAN", "starting_structure": "a calculated one from the Materials Project"}, "ground_state": {"method": "r²SCAN", "program": "dft", "energy_above_hull_meV_per_atom": 0, "magnetic_order": "ferromagnetic", "kind_of_order_is_decided_in_this_method": false}, "notes_on_the_results": {"notes": ["The conductivity would be 10% higher without four-phonon scattering, and unchanged in the relaxation-time approximation.", "Our own correction for the longest sound waves, which phono3py's mesh samples poorly, gives 13% of the conductivity.", "The grains' walls are taken to scatter every phonon. The conductivity in grains includes 0.46 W/(m K) of tunnelling, which was calculated again with the walls' scattering added to the modes' widths. The values by axis within one grain include tunnelling.", "Tunnelling isn't calculated again for the mean values without four-phonon scattering and with one isotope of each element, but is held at 0.46 W/(m K).", "By the fitted force constants, the lowest optical mode at Γ is 44 cm⁻¹, moving the atoms mostly along a, with 38% of its kinetic energy on F, 34% on Ba, 15% on Cu and 13% on Ga; and the lowest mode of the waves that double the cell, at q = (0, 0, 1/2), is 26 cm⁻¹, moving the atoms mostly along a, with 35% of its kinetic energy on Ba, 35% on F and 17% on Ga. Under 40 cm⁻¹ the fit can be off by tens of cm⁻¹, and can hide a weak instability. A mode can be low because its atoms are heavy, so these shares needn't show which atom is held most loosely.", "At 300 K its phonons are strongly damped. Heat then also shifts their frequencies, which is left out, and can change the value by a third or more.", "A separate calculation of its harmonic spectrum, by frozen waves, found no imaginary mode at its own wavevectors.", "The remaining notes are on the crystal's structure and ground state.", "The magnetic order is undecided, since the lowest states are too close to rank with confidence.", "Without a U, the gap in r²SCAN of a compound with moments on an open d shell can be several times too narrow."]}, "run_times": {"this_property": ["Drawing of randomly displaced supercells: 5 s on 4 vCPUs (AMD EPYC).", "r²SCAN single point, 74 runs (spin-polarised): from 19 s (120 atoms, 3 k-points) to 4.0 min (200 atoms, 6 k-points) on 16 vCPUs, summing to 99 min.", "PBEsol+U single point, 3 runs (40 atoms, spin-polarised): from 12 s (24 k-points) to 56 s (80 k-points) on 16 vCPUs, summing to 82 s.", "PBEsol+U search for the lowest filling of the orbitals (40 atoms, 9 k-points, spin-polarised, light settings): 3.0 min on 4 vCPUs (AMD EPYC).", "PBEsol+U relaxation (40 atoms, 24 k-points, spin-polarised, 5 steps): 23 s on 16 vCPUs (AMD EPYC).", "PBEsol+U single point with band energies, 2 runs (40 atoms, 80 k-points, spin-polarised): 32 s (bands at 21 k-points) and 2.1 min (bands at 53 k-points) on 16 vCPUs.", "PBEsol+U DFPT permittivity and Born charges with their ground state (40 atoms, 24 k-points, further k-points of its own for the field's response, spin-polarised): 79 s on 16 vCPUs (AMD EPYC).", "phono3py and FourPhonon, phonon Boltzmann transport with three-phonon scattering and randomly sampled four-phonon processes, after a fit of force constants to given forces (40 atoms, 126 three-phonon q-points): 18 min on 16 vCPUs (Intel Xeon).", "Together these used 33 vCPU-hours."]}}